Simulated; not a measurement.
{"formula": "RbAcTiSe4", "space_group": "P2_1/m", "property": "orbital make-up of the electronic states", "method": {"name": "r²SCAN+rVV10, with Löwdin's projections of the states", "program": "our DFT code", "known_error": "In our tests on 61 crystals, our DFT code and VASP agreed within 0.05 eV on a centre and 1 point on a share nine times in ten, but another choice of orbitals often changes a share by 10 to 60% of itself, and typically moves a centre by 0.1 eV, or by 0.3 for an early metal's d and 0.7 for a metal's p."}, "notes": ["Our DFT code projects the states on free atoms' orbitals, made orthogonal by Löwdin's method, and our own script averages over energy, so counts and shares are approximate.", "A shell's centre is the mean energy of the middle 80% of its filled states, over all its element's atoms, and its marks are the means around their 10% and 90% points. Its count includes its share of the bonds, so a formally empty shell has one too.", "Energies are from the valence-band top, and states are counted down to −12 eV, or −17 for Rb 4p, Ac 6d, Ti 3d and Se 4p. A shell may have gaps between its marks, so its centre is a mean and needn't be a level. Weight in a distant band can pull a mark far out, and the centre too.", "The shares of the highest filled and the lowest empty state are means over any states that are degenerate with them. Those within 0.3 eV can differ, since a flatter band nearby can outweigh that state.", "The rest of the states lies in shells that aren't named, such as most elements' outer s, or in no orbital, as between the atoms. Most metals' empty p shells aren't projected on, so their neighbours' counts and shares take in part of that weight.", "The d shell of Ac is wide enough to take in part of the neighbours' states, so its weight in the filled states can be too high.", "The f shell of Ac is empty in the free atom, so its count is mixed in from other states, and its weight in the filled states depends much on the projection.", "r²SCAN puts the empty f levels of Ac too low, so their share of the lowest empty states can be too high.", "These states are calculated without spin–orbit coupling, which would split Rb 4p and Se 4p.", "The remaining notes are on the crystal's structure and ground state.", "The gap in r²SCAN+rVV10 is typically 20 to 30% too narrow, by our tests."], "structure": {"cell": {"a": 7.167, "b": 7.019, "c": 9.36, "beta": 108.32}, "sites": [["Rb", "2e", 0.2214, 0.25, 0.4325], ["Ac", "2e", 0.2686, 0.25, 0.9489], ["Ti", "2e", 0.7082, 0.25, 0.8092], ["Se", "2e", 0.8986, 0.25, 0.0676], ["Se", "2e", 0.9104, 0.25, 0.6531], ["Se", "4f", 0.485, 0.5095, 0.769]], "relaxed_in": "r²SCAN+rVV10", "starting_structure": "a calculated one from the Alexandria database"}, "values": {"filled_shells": {"Rb 4p": {"electrons_per_atom": 6.0, "centre_eV": -10.19, "lower_mark_eV": -10.3, "upper_mark_eV": -10.1}, "Ac 6d": {"electrons_per_atom": 1.8, "centre_eV": null, "lower_mark_eV": null, "upper_mark_eV": -0.8}, "Ac 5f": {"electrons_per_atom": 0.5, "centre_eV": -2.85, "lower_mark_eV": -11.6, "upper_mark_eV": -0.5}, "Ti 3d": {"electrons_per_atom": 2.7, "centre_eV": -1.74, "lower_mark_eV": null, "upper_mark_eV": -0.9}, "Se 4p": {"electrons_per_atom": 4.6, "centre_eV": -1.62, "lower_mark_eV": -2.8, "upper_mark_eV": -0.6}}, "shares_within_0.3_eV_of_the_valence_band_top_percent": {"Se 4p": 87, "Ti 3d": 4, "Ac 5f": 3, "Ac 6d": 3, "the rest": 3}, "shares_within_0.3_eV_of_the_conduction_band_bottom_percent": {"Ti 3d": 66, "Se 4p": 14, "Ac 6d": 11, "Ac 5f": 3, "the rest": 6}, "shares_of_the_highest_filled_state_percent": {"Se 4p": 88, "Ti 3d": 4, "Ac 5f": 4, "Ac 6d": 2, "the rest": 2}, "shares_of_the_lowest_empty_state_percent": {"Ti 3d": 76, "Se 4p": 9, "Ac 6d": 7, "Ac 5f": 2, "the rest": 6}}, "ground_state": {"method": "r²SCAN+rVV10", "program": "our DFT code", "energy_above_hull_meV_per_atom": 2, "magnetic_order": "none"}, "notes_on_the_results": {"notes": ["Part of Ac 6d lies far down, among the s bands, which pull its lower mark down to −11.7 eV, and can pull its centre too, which comes out at −3.20 eV, so neither is given as a value.", "Part of Ti 3d lies far down, among the s bands, which pull its lower mark down to −5.3 eV, so that isn't given as a value.", "The highest energy at which Rb 4p holds most of the states is −10.08 eV, and the next band begins 6.65 eV above that."]}, "run_times": {"this_property": ["Our DFT code, r²SCAN+rVV10 single point with density of states (14 atoms, 48 k-points, 448-point k-mesh for the density of states): 1.8 min on 16 vCPUs (Intel Xeon)."]}}